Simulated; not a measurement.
{"formula": "CaGa2MoO6", "space_group": "C2/c", "property": "orbital make-up of the electronic states", "method": {"name": "r²SCAN+U (U = 2.7 eV on Mo), with Löwdin's projections of the states", "program": "our DFT code", "known_error": "In our tests on eleven compounds of Cr to Ni, VASP's U, which acts on other orbitals than our DFT code's, gave the d states 1 to 9 points more of the valence edge, in one made the lowest empty state another band's, and moved the d states' centre up by up to 0.4 eV and the anion's p down by up to 0.6 in the five where those were compared, while another choice of orbitals often changes a share by 10 to 60% of itself."}, "notes": ["Our DFT code projects the states on free atoms' orbitals, made orthogonal by Löwdin's method, and our own script averages over energy, so counts and shares are approximate.", "A shell's centre is the mean energy of the middle 80% of its filled states, over all its element's atoms, and its marks are the means around their 10% and 90% points. Its count includes its share of the bonds, so a formally empty shell has one too.", "What a shell has below the lowest energy that is counted, as in the 2s bands of N, O and F, is left out, so its count can be short.", "Energies are from the valence-band top, and states are counted down to −12 eV, or −17 for Ga 4s. A shell may have gaps between its marks, so its centre is a mean and needn't be a level. Weight in a distant band can pull a mark far out, and the centre too.", "The U lowers the filled states of the shell that it acts on and raises the empty ones, so these figures depend on its size.", "The shares of the highest filled and the lowest empty state are means over any states that are degenerate with them. Those within 0.3 eV can differ, since a flatter band nearby can outweigh that state.", "The rest of the states lies in shells that aren't named, such as most elements' outer s, or in no orbital, as between the atoms. Most metals' empty p shells aren't projected on, so their neighbours' counts and shares take in part of that weight.", "The empty d shell of Ca is projected on for the shares, and not for the counts.", "The d shell of Ca is wide enough to take in part of the neighbours' states, so its weight in the filled states can be too high.", "The remaining notes are on the crystal's structure and ground state.", "The gap in r²SCAN+U may be too narrow, but a U on Mo or W can also open a gap in a crystal that is really a metal.", "r²SCAN+U can choose the wrong magnetic order, or give one to a crystal that really has none."], "caution": "The crystal's structure or ground state is in some doubt; see the notes after the results.", "structure": {"cell": {"a": 9.644, "b": 9.565, "c": 5.421, "beta": 98.72}, "sites": [["Ca", "4e", 0, 0.0893, 0.25], ["Ga", "8f", 0.187, 0.4089, 0.2988], ["Mo", "4e", 0, 0.7227, 0.25], ["O", "8f", 0.1054, 0.2729, 0.0902], ["O", "8f", 0.1214, 0.1125, 0.646], ["O", "8f", 0.139, 0.4242, 0.6224]], "relaxed_in": "r²SCAN+U (U = 2.7 eV on Mo)", "starting_structure": "a calculated one from the Alexandria database"}, "values": {"filled_shells": {"Ga 4s": {"electrons_per_atom": 0.5, "centre_eV": -6.99, "lower_mark_eV": -7.7, "upper_mark_eV": -4.6}, "Ga 4p": {"electrons_per_atom": 0.8, "centre_eV": -4.81, "lower_mark_eV": -6.2, "upper_mark_eV": -2.9}, "Mo 4d": {"electrons_per_atom": 3.7, "centre_eV": -3.64, "lower_mark_eV": -6.4, "upper_mark_eV": -0.3}, "O 2p": {"electrons_per_atom": 5.0, "centre_eV": -3.65, "lower_mark_eV": -6.2, "upper_mark_eV": -2.0}}, "shares_within_0.3_eV_of_the_valence_band_top_percent": {"Mo 4d": 51, "O 2p": 41, "Ga 4p": 2, "Ga 4s": 2, "Ca 3d": 1, "the rest": 3}, "shares_within_0.3_eV_of_the_conduction_band_bottom_percent": {"Mo 4d": 68, "O 2p": 24, "Ga 4p": 3, "Ca 3d": 1, "Ga 4s": 1, "the rest": 3}, "shares_of_the_highest_filled_state_percent": {"Mo 4d": 51, "O 2p": 42, "Ga 4p": 2, "Ca 3d": 2, "the rest": 2}, "shares_of_the_lowest_empty_state_percent": {"Mo 4d": 72, "O 2p": 20, "Ga 4p": 3, "Ca 3d": 1, "Ga 4s": 1, "the rest": 3}}, "ground_state": {"method": "r²SCAN+U", "program": "our DFT code", "energy_above_hull_meV_per_atom": 57, "magnetic_order": "antiferromagnetic"}, "notes_on_the_results": {"notes": ["The remaining notes are on the crystal's structure and ground state.", "The electrons with a U may settle in several states, and this is the lowest that a search found in this cell."]}, "run_times": {"this_property": ["Our DFT code, r²SCAN+U single point with density of states, 2 runs (20 atoms, 80 k-points, 704-point k-mesh for the density of states, spin-polarised): 2.3 min each on 16 vCPUs (AMD EPYC).", "Of these, the runs added for the analysis of the shells (methods run: r²SCAN+U) used 37 vCPU-minutes.", "Of these, the runs added for the analysis of the band edges (methods run: r²SCAN+U) used 37 vCPU-minutes.", "A calculation may also rest on runs that weren't added for it."]}}